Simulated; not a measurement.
{"title": "CH₃* + H* → CH₄(g), at an adatom and the nearest rest atom (N–CH₃ and Ga–H) on otherwise H-covered GaN(0001)-2×2 with N adatoms", "sort": "recombinative desorption", "process": "epitaxy on GaN from the vapour, or its doping, pretreatment or contamination", "equation": "CH₃* + H* → CH₄(g)", "surface": "H-covered GaN(0001)-2×2 with N adatoms: the face that ends in Ga, with one adatom over a hollow and one rest atom in each 2×2 unit. Each dangling bond bears H, except at the reacting site. The site is an adatom and the nearest rest atom (N and Ga), of which the first bears CH₃ and the second H. In the equation, * marks a group on the surface.", "series": [{"series": "recombinative desorption, as the reaction changes (crystal: GaN; face: (0001)-2×2 with N adatoms; cover of the other sites: H; site: an adatom and the nearest rest atom)", "what_changes": "the reaction", "here": "CH₃* + H* → CH₄(g), at an adatom and the nearest rest atom (N–CH₃ and Ga–H)"}, {"series": "recombinative desorption, as the face changes (reaction: CH₃* + H* → CH₄(g); crystal: GaN; cover of the other sites: H)", "what_changes": "the face", "here": "(0001)-2×2 with N adatoms, at an adatom and the nearest rest atom (N–CH₃ and Ga–H)"}, {"series": "recombinative desorption, as the crystal changes (reaction: CH₃* + H* → CH₄(g); face: (0001)-2×2 with N adatoms; cover of the other sites: H; site: an adatom and the nearest rest atom)", "what_changes": "the crystal", "here": "GaN, at an adatom and the nearest rest atom (N–CH₃ and Ga–H)"}], "method": {"slab": "The slab has 8 atomic layers, and was built at the bulk's r²SCAN+rVV10 lattice constants. Its lowest two layers are held, as is the underside's ending of H on three dangling bonds in four and BF₃ on the fourth. The top's reconstruction and cover were chosen, and weren't tested against others. For this record DFT relaxed all but the 45 held atoms of the slab's 129 (Ga₄₈B₃CH₁₇N₅₁F₉), in a periodic cell of 11.01 by 11.01 Å at 120° (1.05 nm²) that is 27.5 Å high.", "dft": "Plane-wave PAW DFT in our DFT code, with a cutoff of 570 eV (around which the plane waves fade out), a 2×2 mesh of k-points shifted from Γ by 0.5 and 0.5 of a step, Gaussian smearing of 0.02 eV and a dipole correction. Each gas is one molecule in a box, at the same cutoff. Structures were converged on r²SCAN+rVV10's own forces, to 0.03 eV/Å unless a doubt says otherwise, by our optimiser, in which a learned potential only chooses the next point. Each energy is then a single point with a search for lower electronic states, magnetic ones included. The values in HSE06-D3(BJ), rev-vdW-DF2 and RPBE are such single points on r²SCAN+rVV10's structures, and not those methods' own minima or saddles. RPBE has no dispersion term, so can put a state that dispersion binds, as it does a large adsorbed molecule, far too high.", "search": "Paths were searched with the potential PET-MAD (PET-MAD-S 1.6, learned from r²SCAN without spin), with D3(BJ) added. From 1 choice of reacting atoms it relaxed 283 poses with the bonds half made, tried to climb from 1 of them to saddles, and drove the bonds from 30 other starts, and found 10 paths, repeats included. 2 of the lowest paths were then tried in DFT. The record gives one that runs downhill from the gas if there is one, and otherwise the lowest, preferring those without side reactions. Each saddle has a negative curvature in DFT, and was followed down on both sides. A lower path, or another reaction altogether, may exist.", "zero_point_terms": "They are harmonic, from the vibrations of 13 atoms at and around the reacting bonds, with all the others held. Each is for r²SCAN+rVV10's own states, and needn't suit a method whose value is between others."}, "known_errors": ["This sort of step missed our check against measurements. Against 6 measured barriers to the desorption of H₂ from Si, Ge and diamond, and of HCl and HBr from Ge, with zero-point terms added and the lowest of our mechanisms for each, r²SCAN+rVV10 was off by 0.33 eV on average (15% of their mean size), and too high in 4. On the same structures the error was 0.34 eV (15%) in HSE06-D3(BJ), 0.43 eV (19%) in rev-vdW-DF2, 0.49 eV (21%) in RPBE. Of 8 differences over 0.3 eV between those cases, r²SCAN+rVV10 had the right sign in 8, and was off by 0.63 eV (39%) on average. Most of the references rest on desorption peaks with an assumed prefactor, and are uncertain by about 15%. The largest misses, on diamond, are each for one mechanism. ", "In 94 random steps of this kind, a second search with two to four times the tries found a path more than 0.1 eV lower, or one with no barrier, in 6, where barriers averaged 1.0 eV. Six slower ones hadn't ended, and neither search can find a mechanism that wasn't among its routes.", "On our structures, mostly of non-metals, VASP's single points repeated 133 of r²SCAN+rVV10's barriers to 0.008 eV on average (1% of their mean size), and 159 reaction energies to 0.012 eV (1%). A finer k-mesh moved such values by under 0.01 eV on average (under 1%), and by 0.17 eV at most.", "Energies are electronic ones, extrapolated to no smearing, with no zero-point, thermal or entropy terms and no spin–orbit coupling. They hold for this slab and coverage, and the slab's size wasn't varied for this case."], "doubts": ["Some of these results are doubtful; see the notes after them."], "reacting_bonds": {"site_and_mechanism": "the two groups join and leave", "bonds_to_form": ["C126–H125"], "bonds_to_break": ["N119–C126", "Ga3–H125"]}, "outcome": "Two saddles were found on the path.", "values": [{"quantity": "barrier", "definition": "The energy of saddle 2 less that of the surface before the step. It's the path's largest rise from a minimum to a later saddle.", "eV": {"r²SCAN+rVV10": 3.77, "HSE06-D3(BJ)": 4.06, "rev-vdW-DF2": 3.84, "RPBE": 3.7}, "agreement": "The slab's 3 methods with dispersion span 0.29 eV, or 8% of r²SCAN+rVV10's value.", "zero_point_term_to_add_eV": {"r²SCAN+rVV10": -0.25}}, {"quantity": "reverse barrier", "definition": "The energy of saddle 2 less that of the path's end. It's the largest such rise on the way back from the path's end.", "eV": {"r²SCAN+rVV10": 2.2, "HSE06-D3(BJ)": 2.4, "rev-vdW-DF2": 2.28, "RPBE": 2.21}, "agreement": "The slab's 3 methods with dispersion span 0.20 eV, or 9% of r²SCAN+rVV10's value.", "zero_point_term_to_add_eV": {"r²SCAN+rVV10": -0.25}}, {"quantity": "reaction energy", "definition": "The energy of the products apart less that of the surface before the step. It's negative where the step releases energy. The surface after is the lowest of 2 relaxed forms.", "eV": {"r²SCAN+rVV10": 1.94, "HSE06-D3(BJ)": 2.05, "rev-vdW-DF2": 1.83, "RPBE": 1.36}, "agreement": "The slab's 3 methods with dispersion agree on the sign, and span 0.22 eV, or 11% of r²SCAN+rVV10's value. RPBE, without dispersion, has the same sign as r²SCAN+rVV10.", "zero_point_term_to_add_eV": {"r²SCAN+rVV10": -0.04}}, {"quantity": "reaction energy before anything leaves", "definition": "The energy of the path's end less that of the surface before the step.", "eV": {"r²SCAN+rVV10": 1.57, "HSE06-D3(BJ)": 1.67, "rev-vdW-DF2": 1.56, "RPBE": 1.49}, "agreement": "The slab's 3 methods with dispersion agree on the sign, and span 0.11 eV, or 7% of r²SCAN+rVV10's value. RPBE, without dispersion, has the same sign as r²SCAN+rVV10.", "zero_point_term_to_add_eV": {"r²SCAN+rVV10": 0.0}}, {"quantity": "desorption energy of what leaves", "definition": "The energy of the products apart less that of the path's end. It includes the surface's relaxation afterwards, and no barrier to it was searched for.", "eV": {"r²SCAN+rVV10": 0.37, "HSE06-D3(BJ)": 0.38, "rev-vdW-DF2": 0.28, "RPBE": -0.13}, "agreement": "The slab's 3 methods with dispersion agree on the sign, and span 0.10 eV, or 27% of r²SCAN+rVV10's value. RPBE, without dispersion, has the opposite sign to r²SCAN+rVV10.", "zero_point_term_to_add_eV": {"r²SCAN+rVV10": -0.04}}], "rate_constants": {"about": "log₁₀ of rates in s⁻¹ over one saddle at one site, by harmonic transition-state theory. Each takes its method's energies, and r²SCAN+rVV10's quantum vibrations of the atoms that the zero-point terms cover, with those under 50 cm⁻¹ raised to that. The spread is that of the methods with dispersion. It isn't the whole error, since tunnelling, other paths, anharmonic motion and the other atoms' entropy are left out. None is given where a barrier is too low for the theory, or from a molecule that the method binds by under 3kT. They haven't been checked against measurements, and aren't rates of growth or etching.", "tables": [{"of": "From the surface before the step over saddle 2.", "rates": [{"celsius": 700, "log10_per_second": {"r²SCAN+rVV10": -2.9, "HSE06-D3(BJ)": -4.4, "rev-vdW-DF2": -3.3, "RPBE": -2.5}, "spread_in_decades": 1.5}, {"celsius": 900, "log10_per_second": {"r²SCAN+rVV10": 0.4, "HSE06-D3(BJ)": -0.9, "rev-vdW-DF2": 0.1, "RPBE": 0.7}, "spread_in_decades": 1.3}, {"celsius": 1100, "log10_per_second": {"r²SCAN+rVV10": 2.7, "HSE06-D3(BJ)": 1.6, "rev-vdW-DF2": 2.4, "RPBE": 3.0}, "spread_in_decades": 1.1}]}, {"of": "Backwards from the path's end over saddle 2. The molecule can desorb instead, so this doesn't rank gases by how readily they react.", "rates": [{"celsius": 700, "log10_per_second": {"r²SCAN+rVV10": 3.5, "HSE06-D3(BJ)": 2.5, "rev-vdW-DF2": null, "RPBE": null}}, {"celsius": 900, "log10_per_second": {"r²SCAN+rVV10": 5.3, "HSE06-D3(BJ)": 4.5, "rev-vdW-DF2": null, "RPBE": null}}]}]}, "states": {"about": "All of these are r²SCAN+rVV10's, unless a key names another method. An atom's number is its place in the cell, and a bonded neighbour is any atom within about 1.3 times the sum of the covalent radii, which at a saddle can be a mere contact. Energies count from the surface before the step, with any arriving gas far away. An imaginary wavenumber is from DFT's curvature along a direction that the optimiser's model gave, so its size is a lower limit. Stiff vibrations are the harmonic ones above 1300 cm⁻¹, of the atoms around the reacting bonds alone. Atoms' moments are Hirshfeld's. A slab's gap and edges are those of the whole thin slab at its k-points, surface states and underside included, so they aren't the material's own. Those points omit Γ, so they can overstate even the slab's gap, and serve only to compare states. Where a molecule has no bound empty level, its LUMO is a state of its box. The dipole is the whole cell's, and is positive where its positive end is on top.", "in_order": [{"state": "the surface before the step", "is": "a minimum", "energy_eV": 0.0, "lengths_Å": {"C126–H125": 3.84, "N119–C126": 1.46, "Ga3–H125": 1.58}, "stiff_vibrations_per_cm": [1437, 1496, 1498, 1851, 2977, 3031, 3031], "bonded_neighbours_Å": {"Ga3": "H125 1.58, N17 1.94, N13 1.94, N15 1.94", "N119": "C126 1.46, Ga10 2.08, Ga7 2.08, Ga6 2.08", "H125": "Ga3 1.58", "C126": "H128 1.10, H127 1.10, H129 1.10, N119 1.46"}, "bader_charges_e": {"Ga3": 1.52, "N119": -1.34, "H125": -0.44, "C126": 0.39}, "gap_eV": {"r²SCAN+rVV10": 2.73, "HSE06-D3(BJ)": 3.58}, "band_edges_from_the_vacuum_eV": {"r²SCAN+rVV10": {"highest_filled": -5.55, "lowest_empty": -2.82}, "HSE06-D3(BJ)": {"highest_filled": -6.04, "lowest_empty": -2.46}}, "dipole_e_Å": 1.57}, {"state": "the path's start", "is": "a minimum", "energy_eV": 0.0, "lengths_Å": {"C126–H125": 3.84, "N119–C126": 1.46, "Ga3–H125": 1.58}}, {"state": "saddle 1", "is": "a saddle", "energy_eV": 3.03, "lengths_Å": {"C126–H125": 3.32, "N119–C126": 2.23, "Ga3–H125": 1.57}, "angles_deg": {"N119–C126–H125": 90, "Ga3–H125–C126": 98}, "imaginary_wavenumber_per_cm": 449, "stiff_vibrations_per_cm": [1394, 1428, 1871, 2916, 3129, 3206], "bonded_neighbours_Å": {"Ga3": "H125 1.57, N15 1.94, N13 1.94, N17 1.94", "N119": "Ga7 2.01, Ga10 2.01", "H125": "Ga3 1.57", "C126": "H129 1.08, H128 1.08, H127 1.11, Ga6 2.11"}, "bader_charges_e": {"Ga3": 1.51, "N119": -0.9, "H125": -0.43, "C126": -0.33}, "gap_eV": {"r²SCAN+rVV10": 1.76, "HSE06-D3(BJ)": 2.74}, "dipole_e_Å": 1.42, "other_bonds_since_the_reactants": "Ga6–C126 formed, and Ga6–N119 parted"}, {"state": "intermediate 1", "is": "a minimum", "energy_eV": 2.39, "lengths_Å": {"C126–H125": 3.35, "N119–C126": 2.95, "Ga3–H125": 1.57}, "other_bonds_since_the_reactants": "Ga6–C126 formed, and Ga6–N119 parted"}, {"state": "saddle 2", "is": "a saddle", "energy_eV": 3.77, "lengths_Å": {"C126–H125": 1.81, "N119–C126": 3.66, "Ga3–H125": 1.64}, "angles_deg": {"N119–C126–H125": 74, "Ga3–H125–C126": 153}, "imaginary_wavenumber_per_cm": 564, "stiff_vibrations_per_cm": [1398, 1404, 3076, 3241, 3253], "bonded_neighbours_Å": {"Ga3": "H125 1.64, N15 1.94, N13 1.94, N17 1.94", "N119": "Ga10 2.05, Ga6 2.05, Ga7 2.05", "H125": "Ga3 1.64", "C126": "H129 1.08, H128 1.08, H127 1.08"}, "bader_charges_e": {"Ga3": 1.43, "N119": -1.1, "H125": -0.29, "C126": -0.12}, "moments_muB": {"cell": 2.0, "N119": 0.79, "C126": 0.61, "Ga3": 0.13}, "gap_eV": {"r²SCAN+rVV10": 0.46, "HSE06-D3(BJ)": 1.26}, "dipole_e_Å": 1.38}, {"state": "the path's end", "is": "a minimum", "energy_eV": 1.57, "lengths_Å": {"C126–H125": 1.09, "N119–C126": 3.64, "Ga3–H125": 2.69}, "stiff_vibrations_per_cm": [1326, 1346, 1558, 1560, 2978, 3077, 3084, 3122], "bonded_neighbours_Å": {"Ga3": "N17 1.83, N13 1.85, N15 1.85", "N119": "Ga7 1.97, Ga6 1.97, Ga10 1.99", "H125": "C126 1.09", "C126": "H129 1.09, H128 1.09, H127 1.09, H125 1.09"}, "bader_charges_e": {"Ga3": 1.62, "N119": -1.47, "H125": -0.02, "C126": -0.07}, "gap_eV": {"r²SCAN+rVV10": 1.36, "HSE06-D3(BJ)": 2.25}, "dipole_e_Å": 1.37}, {"state": "the surface after the step", "is": "a minimum", "bonded_neighbours_Å": {"Ga3": "N17 1.83, N13 1.85, N15 1.85", "N119": "Ga7 1.97, Ga6 1.97, Ga10 1.98"}, "bader_charges_e": {"Ga3": 1.59, "N119": -1.47}, "gap_eV": {"r²SCAN+rVV10": 1.24, "HSE06-D3(BJ)": 2.12}, "band_edges_from_the_vacuum_eV": {"r²SCAN+rVV10": {"highest_filled": -4.67, "lowest_empty": -3.44}, "HSE06-D3(BJ)": {"highest_filled": -5.19, "lowest_empty": -3.06}}, "dipole_e_Å": 1.26}, {"state": "the leaving gas", "is": "a molecule of CH₄", "lengths_Å": {"C126–H125": 1.09}, "bonded_neighbours_Å": {"H125": "C126 1.09", "C126": "H127 1.09, H125 1.09, H129 1.09, H128 1.09"}, "bader_charges_e": {"H125": -0.01, "C126": 0.02}, "homo_lumo_gap_eV": {"r²SCAN+rVV10": 9.74, "HSE06-D3(BJ)": 10.18}}]}, "structures": {"about": "Positions in Å of the reacting groups and the atoms that hold them, with the vacuum along +z. The slab is periodic in its plane, so two bonded atoms may be printed a cell apart. The minima and saddles are r²SCAN+rVV10's.", "the path's start": "Ga3 0.92 1.59 16.42; Ga6 3.58 3.32 16.45; Ga7 1.09 4.77 16.45; Ga10 3.59 6.21 16.45; N13 1.81 0.04 15.68; N15 -0.87 1.59 15.68; N17 1.81 3.14 15.68; N119 2.75 4.77 17.69; H125 0.92 1.60 17.99; C126 2.76 4.76 19.16; H127 2.22 3.89 19.55; H128 3.78 4.73 19.55; H129 2.27 5.66 19.56", "saddle 1": "Ga3 0.91 1.59 16.43; Ga6 3.62 3.26 16.51; Ga7 1.04 4.79 16.42; Ga10 3.59 6.26 16.42; N13 1.81 0.05 15.67; N15 -0.87 1.60 15.67; N17 1.83 3.16 15.74; N119 2.51 5.18 17.72; H125 0.87 1.53 18.00; C126 3.53 3.41 18.61; H127 4.01 2.41 18.62; H128 4.20 4.11 19.09; H129 2.59 3.32 19.14", "saddle 2": "Ga3 0.91 1.58 16.43; Ga6 3.60 3.30 16.45; Ga7 1.06 4.77 16.45; Ga10 3.60 6.23 16.45; N13 1.82 0.04 15.67; N15 -0.88 1.59 15.68; N17 1.81 3.14 15.68; N119 2.75 4.77 17.61; H125 1.09 1.59 18.05; C126 2.06 1.76 19.58; H127 2.82 1.01 19.43; H128 2.34 2.80 19.45; H129 1.26 1.53 20.26", "the path's end": "Ga3 0.92 1.59 15.97; Ga6 3.58 3.38 16.55; Ga7 1.14 4.79 16.55; Ga10 3.55 6.14 16.55; N13 1.83 0.00 15.67; N15 -0.91 1.58 15.67; N17 1.82 3.15 15.66; N119 2.74 4.75 17.71; H125 0.03 1.84 18.50; C126 1.03 1.78 18.94; H127 1.58 0.93 18.53; H128 1.58 2.72 18.78; H129 0.91 1.61 20.01"}, "notes_on_the_results": {"doubts": ["The total spin changes between saddle 1 and intermediate 1. The crossing between the spin states wasn't calculated, and may lie higher or slow the step.", "The total spin changes between saddle 2 and the path's end. The crossing between the spin states wasn't calculated, and may lie higher or slow the step.", "The program warned of the electronic state or energy of intermediate 1 (uncompensated moments).", "The program warned of the electronic state or energy of saddle 2 (uncompensated moments)."]}, "run_times": ["relaxations with the learned potential PET-MAD and D3(BJ) (129 atoms): 78 s on 8 vCPUs (Intel Xeon).", "search for the step's paths with the learned potential PET-MAD and D3(BJ), 2 runs (129 atoms): 4,092 to 6,489 s each on 16 vCPUs (AMD EPYC, Intel Xeon).", "r²SCAN+rVV10 relaxation in our DFT code, with the learned potential PET-MAD choosing the steps, 4 runs (124 to 129 atoms): 104 to 328 s each on 16 vCPUs (AMD EPYC, Intel Xeon).", "r²SCAN+rVV10 single point in our DFT code, with a search for lower electronic states, 10 runs (124 to 129 atoms): 169 to 1,008 s each on 16 vCPUs (AMD EPYC, Intel Xeon).", "r²SCAN+rVV10 search for saddles and their ends in our DFT code, with the learned potential PET-MAD choosing the steps, 2 runs (129 atoms): 9,357 to 14,422 s each on 16 vCPUs (AMD EPYC).", "search for the lowest product with the learned potential PET-MAD and D3(BJ) (129 atoms): 150 s on 16 vCPUs (AMD EPYC).", "r²SCAN+rVV10 relaxation of a molecule in our DFT code, with the learned potential PET-MAD choosing the steps, 2 runs (5 atoms): 22 to 31 s each on 8 vCPUs (AMD EPYC).", "r²SCAN+rVV10 single point of a molecule in our DFT code, with a search for lower electronic states, 2 runs (5 atoms): 36 to 46 s each on 8 vCPUs (AMD EPYC, Intel Xeon).", "rev-vdW-DF2 single point of a molecule in our DFT code, with a search for lower electronic states, 2 runs (5 atoms): 23 to 35 s each on 8 vCPUs (AMD EPYC, Intel Xeon).", "RPBE single point of a molecule in our DFT code, with a search for lower electronic states, 2 runs (5 atoms): 11 to 18 s each on 8 vCPUs (AMD EPYC, Intel Xeon).", "HSE06-D3(BJ) single point of a molecule in our DFT code, with a search for lower electronic states, 2 runs (5 atoms): 20 to 26 s each on 8 vCPUs (AMD EPYC, Intel Xeon).", "ωB97M-V single point of a molecule in our DFT code, with a search for lower electronic states (5 atoms): 57 s on 8 vCPUs (AMD EPYC).", "rev-vdW-DF2 single point in our DFT code, with a search for lower electronic states, 2 runs (124 to 129 atoms): 216 to 244 s each on 16 vCPUs (AMD EPYC).", "RPBE single point in our DFT code, with a search for lower electronic states, 2 runs (124 to 129 atoms): 130 to 193 s each on 16 vCPUs (AMD EPYC).", "HSE06-D3(BJ) single point in our DFT code, with a search for lower electronic states, 2 runs (124 to 129 atoms): 25 to 31 s each on one H200.", "ωB97M-V single point in our DFT code, with a search for lower electronic states, 2 runs (124 to 129 atoms): 65 to 67 s each on one H200.", "r²SCAN+rVV10 force constants by finite differences in our DFT code, 5 runs (124 to 129 atoms): 869 to 7,754 s each on 16 vCPUs (AMD EPYC).", "r²SCAN+rVV10 force constants by finite differences in our DFT code, 2 runs (5 atoms): 115 to 178 s each on 8 vCPUs (AMD EPYC, Intel Xeon).", "rev-vdW-DF2 single points on 4 structures in our DFT code, with a search for lower electronic states (129 atoms): 1,421 s on 16 vCPUs (AMD EPYC).", "RPBE single points on 4 structures in our DFT code, with a search for lower electronic states (129 atoms): 1,109 s on 16 vCPUs (AMD EPYC).", "HSE06-D3(BJ) single points on 4 structures in our DFT code, with a search for lower electronic states (129 atoms): 116 s on one H200."]}